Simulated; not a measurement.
{"formula": "TaRuRh2", "space_group": "P4/mmm", "property": "relaxed structure and formation energy", "method": {"name": "r²SCAN", "program": "dft", "known_error": "On alloys and other crystals with few anions or none in our tests, it missed measured formation enthalpies by 0.05 eV per atom and volumes by 1.5% on average. Its competing phases and elements may have used any of our builds. Put on one zero, their energies agreed within 0.13 meV per atom in nine of ten, but about one magnetic run in fifty ended in another state."}, "notes": ["A learned potential took the relaxation's first steps, and DFT finished it. No distortion of lower symmetry was looked for, except any that an order of spins or orbitals brings, so the crystal may be unstable against one.", "The values with spin–orbit coupling rest on a further run, with no atom moved. All the others leave it out.", "The hull is built from a list of measured and predicted phases of these elements, in the same method. Most of those were relaxed by a learned potential and then loosely by DFT, which in a few left the potential's cell as it was.", "In our tests the cohesive energies of 22 transition metals missed by 0.4 eV per atom on average, and a compound carries its elements' errors in proportion.", "The states at the Fermi level are averaged over about 0.1 eV.", "The formation energy is relative to bcc Ta, hcp Ru and fcc Rh.", "Our list of phases has no other structure of this formula, so none was compared."], "values": {"formation_energy_eV_per_atom": -0.503, "energy_above_hull_meV_per_atom": 19, "cohesive_energy_eV_per_atom": 6.79, "band_gap_eV": 0.0, "states_at_fermi_level_per_eV_per_atom": 0.75, "unenhanced_sommerfeld_coefficient_mJ_per_K2_per_mol_of_atoms": 1.77, "density_g_per_cm3": 14.03, "volume_Å3_per_atom": 14.44, "magnetic_order": "none", "formation_energy_with_spin_orbit_eV_per_atom": -0.503, "band_gap_with_spin_orbit_eV": 0.0, "states_at_fermi_level_with_spin_orbit_per_eV_per_atom": 0.76, "dimensions_of_bonding": 3, "is_polar": false, "nearest_neighbours_Å": {"Rh–Rh": 2.72, "Ta–Ru": 2.72}, "neighbours": {"Ta": "4 Ru at 2.72 Å and 8 Rh at 2.74 Å [cuboctahedron]", "Ru": "4 Ta at 2.72 Å and 8 Rh at 2.74 Å [cuboctahedron]", "Rh": "4 Rh at 2.72 Å, 4 Ta at 2.74 Å and 4 Ru at 2.74 Å [cuboctahedron]"}, "shortest_distances_of_other_pairs_Å": {"Ta–Ta": 3.85, "Ru–Ru": 3.85}, "lowest_mixture_of_other_formulas": [{"formula": "TaRh3", "space_group": "Pm-3m", "share_of_atoms": 0.667, "formation_energy_eV_per_atom": -0.649, "structure_is_from": "the Materials Project"}, {"formula": "Ta3Ru5", "space_group": "Pbam", "share_of_atoms": 0.222, "formation_energy_eV_per_atom": -0.401, "structure_is_by_analogy": true}, {"formula": "Ru", "share_of_atoms": 0.111}], "energy_above_that_mixture_meV_per_atom": 19}, "structure": {"cell": {"a": 3.848, "c": 3.9}, "sites": [["Ta", "1a", 0, 0, 0], ["Ru", "1c", 0.5, 0.5, 0], ["Rh", "2e", 0, 0.5, 0.5]], "relaxed_in": "r²SCAN", "before_relaxation": {"source": "a calculated one from the Alexandria database", "space_group": "P4/mmm", "cell": {"a": 3.887, "c": 3.922}, "sites": [["Ta", "1a", 0, 0, 0], ["Ru", "1c", 0.5, 0.5, 0], ["Rh", "2e", 0, 0.5, 0.5]]}}, "notes_on_the_results": {"notes": ["No lower state came from starting with parallel or opposed spins."]}, "run_times": {"relaxation_and_ground_state": ["The learned potential PET-MAD, first guess at the structure, which DFT may not use (4 atoms): 17 s on 4 vCPUs (AMD EPYC).", "r²SCAN single point, 11 runs: from 6 s (4 atoms, 600 k-points, light settings) to 17 s (8 atoms, 384 k-points, spin-polarised, light settings) on 4 vCPUs (AMD EPYC), summing to 2.0 min.", "r²SCAN relaxation (4 atoms, 640 k-points, 5 steps): 11 s on 4 vCPUs (AMD EPYC).", "r²SCAN relaxation (4 atoms, 3,456 k-points, 4 steps): 9 s on 16 vCPUs (AMD EPYC).", "r²SCAN single point with band energies (4 atoms, 686 k-points, bands at 333 k-points): 9 s on 4 vCPUs (AMD EPYC).", "r²SCAN single point with density of states (4 atoms, 2,662 k-points): 15 s on 4 vCPUs (AMD EPYC).", "r²SCAN+SOC single point with density of states (4 atoms, 2,662 k-points): 24 s on 16 vCPUs (AMD EPYC).", "Together these used 20 vCPU-minutes."]}}